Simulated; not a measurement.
{"formula": "TiFeCuAl", "space_group": "F-43m", "property": "magnetocrystalline anisotropy and orbital moments", "method": {"name": "r²SCAN with spin–orbit coupling, in the projected form, by second variation, summed by tetrahedra", "program": "dft", "known_error": "On 20 ferromagnetic metals in our tests, given their measured structures and orders, it had the measured easy direction for 16 and the anisotropy constant within a factor of two for 10, but another order can reverse its sign. r²SCAN has no unique form for spins that can tilt. On 60 random magnets with small cells, in the DFT code but with smearing, older PAW data and coarser k-meshes, the spin–orbit part in its multicollinear form, which we trust less, differed from the projected form's by a median of 21%, and had the other sign for 6. In the projected form, second variation came within 10% of self-consistent runs for 56 of the 58 of those that had both."}, "notes": ["The anisotropy is for 0 K, and includes the dipolar energy. We haven't tested the orbital moments against measurements.", "The remaining notes are on the crystal's structure and ground state.", "r²SCAN puts the magnetic metals Cr, Fe and Co too low in energy beside many of their compounds, so one that has been made can seem unstable, most of all where that element is among its competing phases.", "r²SCAN can give a metal moments that are too large, or that the real one lacks, and can choose the wrong order."], "caution": "The crystal's structure or ground state is in some doubt; see the notes after the results.", "values": {"anisotropy_constant_MJ_per_m3": -0.09, "anisotropy_energy_meV_per_magnetic_atom": -0.029, "easy_plane_at_right_angles_to": "c", "direction_is_clear_of_the_k_point_error": true, "orbital_moments_μB": {"spins along c": {"Fe": 0.029, "Cu": 0.003}, "spins along a": {"Fe": 0.032, "Cu": 0.001}}}, "structure": {"cell": {"a": 5.948}, "sites": [["Ti", "4a", 0, 0, 0], ["Fe", "4c", 0.25, 0.25, 0.25], ["Cu", "4d", 0.75, 0.75, 0.75], ["Al", "4b", 0.5, 0.5, 0.5]], "relaxed_in": "r²SCAN", "starting_structure": "a calculated one from the Open Quantum Materials Database"}, "ground_state": {"method": "r²SCAN", "program": "dft", "energy_above_hull_meV_per_atom": 31, "magnetic_order": "antiferromagnetic"}, "notes_on_the_results": {"notes": ["In the calculated order, spins are opposed in 2/3 of the Fe–Fe pairs at 4.21 Å and in none at 5.95 Å. The real crystal's pattern can be another.", "Spin–orbit coupling is added to the collinear state by second variation. In r²SCAN the spin moments within atomic spheres are Fe ±1.83 μB.", "The spins lie in the plane at right angles to c. Along c they cost 0.0294 meV per magnetic atom more, so K = −0.090 MJ/m³, to within about 0.015 from the k-points and how they are summed. The order has less symmetry than the crystal, and this is for the domain whose spins are reversed by the shortest step along [011] and kept by that along [110].", "In meV per magnetic atom, the energy along a less that along c is made of −0.0311 from spin–orbit coupling in second variation with smearing, +0.0099 from removing the smearing and −0.0083 from the dipolar fields between the atoms (without a sample's shape). Half the change in each element's spin–orbit energy is Ti +0.0204, Fe −0.0470, Cu −0.0029, Al −0.0016. That splits what two elements cause together equally between them, and would add up to the first part if second order were exact.", "Orbital moments are means over a site's atoms, projected on orthogonalised (Löwdin) atomic orbitals, in second variation, and positive where parallel to the atom's spin.", "The dipolar part is summed over the spin density of the run without spin–orbit coupling. It leaves out each atom's field on itself, taking an atom to be all the points that lie nearest to it. With touching spheres as the atoms, it would be −0.0082 meV per magnetic atom, in place of −0.0083.", "In its projected form, r²SCAN sees the spin density only along the direction that is being tested, so a tilt of the spins away from that direction has no exchange field.", "The finest k-mesh has 4,536 points. The directions' energies are summed on it by tetrahedra, which have no smearing but converge more slowly with the k-mesh. The density, the spin and orbital moments and the elements' shares have a Gaussian smearing of 0.1 eV. The PAW data and the cutoff, of 561 eV, are the defaults of the DFT code.", "The remaining notes are on the crystal's structure and ground state.", "In its magnetic order, a distortion strains the crystal by up to 0.3%, which is averaged out in the structure that is given."]}, "run_times": {"this_property": ["r²SCAN single point (8 atoms, 567 k-points, spin-polarised): 38 s on 4 vCPUs (Intel Xeon).", "NumPy and SciPy, dipolar sum over the spin density: 4 s on 4 vCPUs (Intel Xeon).", "r²SCAN single point with force-theorem magnetic anisotropy, continued from the converged state (8 atoms, 567 k-points, 4,536-point k-mesh for the non-self-consistent bands, spin-polarised): 5.2 min on 4 vCPUs (Intel Xeon).", "Together these used 24 vCPU-minutes."]}}